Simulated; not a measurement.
{"formula": "Cr2Mn3Ga", "space_group": "P4/mmm", "property": "magnetocrystalline anisotropy and orbital moments", "method": {"name": "r²SCAN with spin–orbit coupling, in the projected form, by second variation, summed by tetrahedra", "program": "dft", "known_error": "On 20 ferromagnetic metals in our tests, given their measured structures and orders, it had the measured easy direction for 16 and the anisotropy constant within a factor of two for 10, but another order can reverse its sign. r²SCAN has no unique form for spins that can tilt. On 60 random magnets with small cells, in the DFT code but with smearing, older PAW data and coarser k-meshes, the spin–orbit part in its multicollinear form, which we trust less, differed from the projected form's by a median of 21%, and had the other sign for 6. In the projected form, second variation came within 10% of self-consistent runs for 56 of the 58 of those that had both."}, "notes": ["The anisotropy field is 2K/M, the magnetic hardness is √(K/μ₀M²), and the bound on the energy product is for a coercivity as large as that field.", "The anisotropy is for 0 K, and includes the dipolar energy. We haven't tested the orbital moments against measurements.", "The remaining notes are on the crystal's structure and ground state.", "r²SCAN puts the magnetic metals Cr, Fe and Co too low in energy beside many of their compounds, so one that has been made can seem unstable, most of all where that element is among its competing phases.", "r²SCAN can give a metal moments that are too large, or that the real one lacks, and can choose the wrong order.", "r²SCAN's large moments on Cr or Mn made several metals' volumes over 5% too large in our tests."], "structure": {"cell": {"a": 3.097, "c": 8.985}, "sites": [["Cr", "2g", 0, 0, 0.1686], ["Mn", "1c", 0.5, 0.5, 0], ["Mn", "2h", 0.5, 0.5, 0.3296], ["Ga", "1b", 0, 0, 0.5]], "relaxed_in": "r²SCAN", "starting_structure": "a calculated one from the Alexandria database"}, "values": {"anisotropy_constant_MJ_per_m3": 0.1, "anisotropy_energy_meV_per_magnetic_atom": 0.011, "easy_axis": "c", "direction_is_clear_of_the_k_point_error": true, "anisotropy_field_T": 0.4, "magnetic_hardness_parameter": 0.55, "bound_on_the_energy_product_kJ_per_m3": 86, "spin_magnetisation_T": 0.66, "orbital_moments_μB": {"spins along c": {"Cr": -0.017, "Mn1": 0.008, "Mn2": 0.011, "Ga": -0.004}, "spins along a": {"Cr": -0.016, "Mn1": 0.007, "Mn2": 0.011, "Ga": -0.001}}}, "ground_state": {"method": "r²SCAN", "program": "dft", "energy_above_hull_meV_per_atom": 57, "magnetic_order": "ferrimagnetic"}, "notes_on_the_results": {"notes": ["In the calculated order, spins are opposed in all of the Cr–Mn2 pairs at 2.62 Å and in all of the Cr–Mn1 pairs at 2.66 Å. An element's sites are numbered as they come in the structure. The real crystal's pattern can be another.", "Spin–orbit coupling is added to the collinear state by second variation. In r²SCAN the spin moments within atomic spheres are Cr −2.98, Mn1 3.77, Mn2 3.68, Ga −0.09 μB. The magnetic atoms are taken to be those of Cr, Mn1 and Mn2.", "The easy axis is c. Spins at right angles to it, along a, cost 0.0111 meV per magnetic atom more, so K = 0.104 MJ/m³, to within about 0.008 from the k-points and how they are summed.", "In meV per magnetic atom, the energy along a less that along c is made of +0.0113 from spin–orbit coupling in second variation with smearing, −0.0003 from removing the smearing and +0.0001 from the dipolar fields between the atoms (without a sample's shape). Half the change in each element's spin–orbit energy is Cr +0.0061, Mn +0.0061, Ga −0.0014. That splits what two elements cause together equally between them, and would add up to the first part if second order were exact.", "Orbital moments are means over a site's atoms, projected on orthogonalised (Löwdin) atomic orbitals, in second variation, and positive where parallel to the atom's spin.", "The dipolar part is summed over the spin density of the run without spin–orbit coupling. It leaves out each atom's field on itself, taking an atom to be all the points that lie nearest to it. With touching spheres as the atoms, it would be +0.0007 meV per magnetic atom, in place of +0.0001.", "In its projected form, r²SCAN sees the spin density only along the direction that is being tested, so a tilt of the spins away from that direction has no exchange field.", "The finest k-mesh has 3,456 points. The directions' energies are summed on it by tetrahedra, which have no smearing but converge more slowly with the k-mesh. The density, the spin and orbital moments and the elements' shares have a Gaussian smearing of 0.1 eV. The PAW data and the cutoff, of 528 eV, are the defaults of the DFT code."]}, "run_times": {"this_property": ["r²SCAN single point (6 atoms, 432 k-points, spin-polarised): 23 s on 4 vCPUs (Intel Xeon).", "NumPy and SciPy, dipolar sum over the spin density: 5 s on 4 vCPUs (Intel Xeon).", "r²SCAN single point with force-theorem magnetic anisotropy, continued from the converged state (6 atoms, 432 k-points, 3,456-point k-mesh for the non-self-consistent bands, spin-polarised): 2.8 min on 4 vCPUs (Intel Xeon).", "Together these used 13 vCPU-minutes."]}}